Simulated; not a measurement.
{"formula": "Ni31Si12", "space_group": "P321", "property": "the elastic constants, and the bulk, shear and Young's moduli", "method": {"name": "small strains, starting from the crystal as relaxed in PBE+D3", "program": "our DFT code", "run_in": "PBE+D3", "as_run": ["Our DFT code strained the relaxed crystal, in PBE+D3."], "in_general": "The cell is strained slightly along each independent direction, its atoms are relaxed, and the elastic constants are read from the stresses, in the ground state's own method and magnetic order. The moduli are Hill's means for a dense polycrystal at 0 K. They say how a perfect crystal gives at first, and nothing of when it yields or breaks. Our DFT code, VASP or ABINIT gives the forces and stresses, and our own scripts fit the constants to them. Outside our DFT code they also relax the atoms, and they correct VASP's stress for its cutoff."}, "notes": ["Our DFT code strained the relaxed crystal, in PBE+D3."], "structure": {"cell": {"a": 6.597, "c": 12.139}, "sites": [["Ni", "1a", 0, 0, 0], ["Ni", "2c", 0, 0, 0.4026], ["Ni", "2d", "1/3", "2/3", 0.0662], ["Ni", "2d", "1/3", "2/3", 0.5725], ["Ni", "6g", 0.0344, 0.358, 0.1949], ["Ni", "6g", 0.0374, 0.7024, 0.6977], ["Ni", "6g", 0.0602, 0.692, 0.9034], ["Ni", "6g", 0.0771, 0.4105, 0.4044], ["Si", "2c", 0, 0, 0.2063], ["Si", "2d", "1/3", "2/3", 0.2742], ["Si", "2d", "1/3", "2/3", 0.7761], ["Si", "3e", 0.3507, 0, 0], ["Si", "3f", 0.6818, 0, 0.5]], "relaxed_in": "PBE+D3", "starting_structure": "a measured one from the Crystallography Open Database"}, "values": {"bulk_modulus_in_GPa": 219, "shear_modulus_in_GPa": 76, "Young's_modulus_in_GPa": 205}, "notes_on_the_results": {"notes": ["Elastic constants in GPa (atoms relaxed under strains of about 2%, x along a and y in the plane of a and b): C₁₁ = 335, C₁₂ = 177, C₁₃ = 154, C₃₃ = 330, C₄₄ = 66.9, C₁₄ = −2.1.", "A polycrystal, by Hill's mean: bulk modulus 219 GPa, shear modulus 76.4 GPa, Young's modulus 205 GPa, Poisson's ratio 0.34."]}, "run_times": {"this_calculation": ["Our DFT code, PBE+D3 relaxation in a fixed cell for the elastic constants, 4 runs (43 atoms, 500 k-points): from 23 min (4 steps) to 30 min (5 steps) on 16 vCPUs (AMD EPYC), summing to 1.8 h."]}}